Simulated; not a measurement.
{"material": "amorphous Ta₀.₉Sr₀.₁O₂.₃₅ on 4H-SiC", "family": "amorphous insulators on GaN and silicon carbide", "design": {"channel": "4H-SiC", "host": "Ta", "guest": "Sr", "share": 0.1, "nitrogen": 0}, "what": "one periodic stack of amorphous Ta₀.₉Sr₀.₁O₂.₃₅ and 4H-SiC(0001), with two interfaces", "formula": "Sr3Ta26C120H24O80Si120", "method": "Quenched from the melt with the learned potential PET-MAD, and partly relaxed in r²SCAN with the channel's inner planes held. The barriers use this stack's line-up, HSE06 edges for the channel, and dielectric-dependent PBE0 edges for the vibrating glass. The channel is two mirrored halves, whose backs are capped with hydrogen and face each other across a gap.", "check_against_measurements": {"summary": "Barriers for holes were compared with 18 photoemission values from three groups, mostly of simple oxides on GaN. A change of insulator within one group's values was 0.63 eV off, against 1.03 eV for predicting no change, but among the metal oxides alone it was hardly better than predicting no change. Barriers for electrons failed the same check (1.6 eV off, no better than no change), and oxynitrides, the interface's own dipole and the other properties are unchecked.", "properties": {"barrier for holes": {"bar": "missed, with an error in a change of 0.63 eV, where 0.5 was allowed and predicting no change gives 1.03", "least_change_taken_as_resolved": "0.65 eV"}}, "failed": {"barrier for electrons": "an error in a change of 1.63 eV, against a bar of 0.50 and 1.60 for predicting no change"}}, "known_limit": "Against 12 measured cases on GaN and SiC, ten of this method's conduction edges were within about 0.8 eV, as often high as low. MgO's was about 3 eV too low, and that of an oxide of Al and Ti 1.5 eV too high. So a change in the barrier for electrons between insulators was no better than predicting none.", "caveats": ["By our own rule, a cell is partly crystallised if its cations' strongest Bragg peak is over half a perfect crystal's. Glassy ones have 0.15 to 0.4 of it, and some lie between.", "The hybrid's gaps of these glasses can miss those of real films by about 2 eV either way. Silica's is 9.9 eV against a measured 8.9 (Afanas'ev and Stesmans, 2000), and MgO's barriers on GaN are 2.3 eV for holes and 0.1 for electrons, against a measured 1.2 and 2.8 (Supardan and colleagues, 2019)."], "quench_ps": 13.8, "partly_crystallised": false, "strongest_bragg_peak_of_the_cations": 0.35, "barriers_ev": {"electrons": 0.007, "holes": 2.59}, "r2scan_gap_at_one_k_point_ev": 1.768, "largest_force_left_ev_angstrom": 0.099, "structure_from_learned_potential": {"lattice_angstrom": [[9.228, 5.328, 0.0], [-9.228, 5.328, 0.0], [0.0, 0.0, 46.619]], "sites_fractional": [["Si", 0.0004, 0.5026, 0.5875], ["Si", 0.1665, 0.8361, 0.5869], ["Si", 0.0017, 0.0023, 0.5886], ["Si", 0.1648, 0.3348, 0.5903], ["Si", 0.3319, 0.6671, 0.5877], ["Si", 0.3328, 0.1686, 0.5874], ["Si", 0.4986, 0.5009, 0.5911], ["Si", 0.6643, 0.8333, 0.5879], ["Si", 0.499, 0.0018, 0.5866], ["Si", 0.6647, 0.3323, 0.5883], ["Si", 0.834, 0.6718, 0.5896], ["Si", 0.831, 0.1679, 0.5879], ["C", 0.1668, 0.6692, 0.574], ["C", 0.3327, 0.0013, 0.5738], ["C", 0.1661, 0.1684, 0.5749], ["C", 0.3326, 0.5014, 0.5752], ["C", 0.4984, 0.8342, 0.5742], ["C", 0.5, 0.3351, 0.5751], ["C", 0.6666, 0.6676, 0.5755], ["C", 0.8335, 0.0011, 0.5754], ["C", 0.6653, 0.1671, 0.5737], ["C", 0.8319, 0.5024, 0.5758], ["C", 0.9999, 0.8351, 0.5744], ["C", 0.9979, 0.3344, 0.5749], ["Si", 0.1668, 0.6669, 0.5337], ["Si", 0.3332, 0.0003, 0.5335], ["Si", 0.1666, 0.1673, 0.5343], ["Si", 0.3333, 0.5, 0.5347], ["Si", 0.4996, 0.8331, 0.5338], ["Si", 0.4999, 0.334, 0.5345], ["Si", 0.6664, 0.6664, 0.5347], ["Si", 0.8336, 0.0002, 0.5343], ["Si", 0.6664, 0.1669, 0.5337], ["Si", 0.8327, 0.5005, 0.5345], ["Si", 0.9997, 0.8336, 0.534], ["Si", 0.9999, 0.3335, 0.5343], ["C", 0.1667, 0.5, 0.5204], ["C", 0.3333, 0.8333, 0.5204], ["C", 0.1667, 1.0, 0.5204], ["C", 0.3333, 0.3333, 0.5204], ["C", 0.5, 0.6667, 0.5204], ["C", 0.5, 0.1667, 0.5204], ["C", 0.6667, 0.5, 0.5204], ["C", 0.8333, 0.8333, 0.5204], ["C", 0.6667, 1.0, 0.5204], ["C", 0.8333, 0.3333, 0.5204], ["C", 0.0, 0.6667, 0.5204], ["C", 0.0, 0.1667, 0.5204], ["Si", 0.1667, 0.5, 0.4798], ["Si", 0.3333, 0.8333, 0.4798], ["Si", 0.1667, 1.0, 0.4798], ["Si", 0.3333, 0.3333, 0.4798], ["Si", 0.5, 0.6667, 0.4798], ["Si", 0.5, 0.1667, 0.4798], ["Si", 0.6667, 0.5, 0.4798], ["Si", 0.8333, 0.8333, 0.4798], ["Si", 0.6667, 1.0, 0.4798], ["Si", 0.8333, 0.3333, 0.4798], ["Si", 0.0, 0.6667, 0.4798], ["Si", 0.0, 0.1667, 0.4798], ["C", 0.1667, 0.6667, 0.4663], ["C", 0.3333, 0.0, 0.4663], ["C", 0.1667, 0.1667, 0.4663], ["C", 0.3333, 0.5, 0.4663], ["C", 0.5, 0.8333, 0.4663], ["C", 0.5, 0.3333, 0.4663], ["C", 0.6667, 0.6667, 0.4663], ["C", 0.8333, 0.0, 0.4663], ["C", 0.6667, 0.1667, 0.4663], ["C", 0.8333, 0.5, 0.4663], ["C", 0.0, 0.8333, 0.4663], ["C", 0.0, 0.3333, 0.4663], ["Si", 0.1667, 0.6667, 0.4258], ["Si", 0.3333, 0.0, 0.4258], ["Si", 0.1667, 0.1667, 0.4258], ["Si", 0.3333, 0.5, 0.4258], ["Si", 0.5, 0.8333, 0.4258], ["Si", 0.5, 0.3333, 0.4258], ["Si", 0.6667, 0.6667, 0.4258], ["Si", 0.8333, 0.0, 0.4258], ["Si", 0.6667, 0.1667, 0.4258], ["Si", 0.8333, 0.5, 0.4258], ["Si", 0.0, 0.8333, 0.4258], ["Si", 0.0, 0.3333, 0.4258], ["C", 1.0, 0.5, 0.4124], ["C", 0.1667, 0.8333, 0.4124], ["C", 0.0, 0.0, 0.4124], ["C", 0.1667, 0.3333, 0.4124], ["C", 0.3333, 0.6667, 0.4124], ["C", 0.3333, 0.1667, 0.4124], ["C", 0.5, 0.5, 0.4124], ["C", 0.6667, 0.8333, 0.4124], ["C", 0.5, 1.0, 0.4124], ["C", 0.6667, 0.3333, 0.4124], ["C", 0.8333, 0.6667, 0.4124], ["C", 0.8333, 0.1667, 0.4124], ["Si", 1.0, 0.5, 0.3718], ["Si", 0.1667, 0.8333, 0.3718], ["Si", 0.0, 0.0, 0.3718], ["Si", 0.1667, 0.3333, 0.3718], ["Si", 0.3333, 0.6667, 0.3718], ["Si", 0.3333, 0.1667, 0.3718], ["Si", 0.5, 0.5, 0.3718], ["Si", 0.6667, 0.8333, 0.3718], ["Si", 0.5, 1.0, 0.3718], ["Si", 0.6667, 0.3333, 0.3718], ["Si", 0.8333, 0.6667, 0.3718], ["Si", 0.8333, 0.1667, 0.3718], ["C", 0.1667, 0.6667, 0.3583], ["C", 0.3333, 0.0, 0.3583], ["C", 0.1667, 0.1667, 0.3583], ["C", 0.3333, 0.5, 0.3583], ["C", 0.5, 0.8333, 0.3583], ["C", 0.5, 0.3333, 0.3583], ["C", 0.6667, 0.6667, 0.3583], ["C", 0.8333, 0.0, 0.3583], ["C", 0.6667, 0.1667, 0.3583], ["C", 0.8333, 0.5, 0.3583], ["C", 0.0, 0.8333, 0.3583], ["C", 0.0, 0.3333, 0.3583], ["H", 0.1667, 0.6667, 0.3353], ["H", 0.3333, 0.0, 0.3353], ["H", 0.1667, 0.1667, 0.3353], ["H", 0.3333, 0.5, 0.3353], ["H", 0.5, 0.8333, 0.3353], ["H", 0.5, 0.3333, 0.3353], ["H", 0.6667, 0.6667, 0.3353], ["H", 0.8333, 0.0, 0.3353], ["H", 0.6667, 0.1667, 0.3353], ["H", 0.8333, 0.5, 0.3353], ["H", 0.0, 0.8333, 0.3353], ["H", 0.0, 0.3333, 0.3353], ["Si", 0.0009, 0.501, 0.0005], ["Si", 0.1708, 0.8389, 0.9994], ["Si", 0.001, 0.0013, 0.0016], ["Si", 0.1691, 0.3315, 0.0011], ["Si", 0.3339, 0.6656, 0.0015], ["Si", 0.3388, 0.1659, 0.0013], ["Si", 0.5007, 0.4993, 0.0019], ["Si", 0.6661, 0.8324, 0.0013], ["Si", 0.4992, 0.9927, 0.9989], ["Si", 0.6727, 0.3389, 0.997], ["Si", 0.8304, 0.6666, 0.9993], ["Si", 0.8399, 0.1716, 0.9978], ["C", 0.1672, 0.669, 0.0129], ["C", 0.3377, 0.9992, 0.0141], ["C", 0.1705, 0.1658, 0.0145], ["C", 0.3337, 0.4989, 0.0141], ["C", 0.5006, 0.8319, 0.0148], ["C", 0.5053, 0.3339, 0.0134], ["C", 0.667, 0.6673, 0.0145], ["C", 0.8332, 0.0022, 0.0132], ["C", 0.6682, 0.1673, 0.0102], ["C", 0.8344, 0.5017, 0.0132], ["C", 1.0, 0.8325, 0.0127], ["C", 0.0026, 0.335, 0.0138], ["Si", 0.1665, 0.6673, 0.0537], ["Si", 0.3343, 0.9996, 0.0541], ["Si", 0.1674, 0.1665, 0.0544], ["Si", 0.3333, 0.4997, 0.0544], ["Si", 0.5002, 0.8335, 0.0545], ["Si", 0.5017, 0.3333, 0.0539], ["Si", 0.6669, 0.6669, 0.0544], ["Si", 0.833, 0.0009, 0.0538], ["Si", 0.667, 0.1671, 0.0526], ["Si", 0.833, 0.5, 0.0536], ["Si", 0.9999, 0.8327, 0.0536], ["Si", 1.0, 0.3333, 0.0539], ["C", 0.1667, 0.5, 0.0674], ["C", 0.3333, 0.8333, 0.0674], ["C", 0.1667, 1.0, 0.0674], ["C", 0.3333, 0.3333, 0.0674], ["C", 0.5, 0.6667, 0.0674], ["C", 0.5, 0.1667, 0.0674], ["C", 0.6667, 0.5, 0.0674], ["C", 0.8333, 0.8333, 0.0674], ["C", 0.6667, 1.0, 0.0674], ["C", 0.8333, 0.3333, 0.0674], ["C", 0.0, 0.6667, 0.0674], ["C", 0.0, 0.1667, 0.0674], ["Si", 0.1667, 0.5, 0.108], ["Si", 0.3333, 0.8333, 0.108], ["Si", 0.1667, 1.0, 0.108], ["Si", 0.3333, 0.3333, 0.108], ["Si", 0.5, 0.6667, 0.108], ["Si", 0.5, 0.1667, 0.108], ["Si", 0.6667, 0.5, 0.108], ["Si", 0.8333, 0.8333, 0.108], ["Si", 0.6667, 1.0, 0.108], ["Si", 0.8333, 0.3333, 0.108], ["Si", 0.0, 0.6667, 0.108], ["Si", 0.0, 0.1667, 0.108], ["C", 0.1667, 0.6667, 0.1215], ["C", 0.3333, 0.0, 0.1215], ["C", 0.1667, 0.1667, 0.1215], ["C", 0.3333, 0.5, 0.1215], ["C", 0.5, 0.8333, 0.1215], ["C", 0.5, 0.3333, 0.1215], ["C", 0.6667, 0.6667, 0.1215], ["C", 0.8333, 0.0, 0.1215], ["C", 0.6667, 0.1667, 0.1215], ["C", 0.8333, 0.5, 0.1215], ["C", 0.0, 0.8333, 0.1215], ["C", 0.0, 0.3333, 0.1215], ["Si", 0.1667, 0.6667, 0.162], ["Si", 0.3333, 0.0, 0.162], ["Si", 0.1667, 0.1667, 0.162], ["Si", 0.3333, 0.5, 0.162], ["Si", 0.5, 0.8333, 0.162], ["Si", 0.5, 0.3333, 0.162], ["Si", 0.6667, 0.6667, 0.162], ["Si", 0.8333, 0.0, 0.162], ["Si", 0.6667, 0.1667, 0.162], ["Si", 0.8333, 0.5, 0.162], ["Si", 0.0, 0.8333, 0.162], ["Si", 0.0, 0.3333, 0.162], ["C", 1.0, 0.5, 0.1754], ["C", 0.1667, 0.8333, 0.1754], ["C", 0.0, 0.0, 0.1754], ["C", 0.1667, 0.3333, 0.1754], ["C", 0.3333, 0.6667, 0.1754], ["C", 0.3333, 0.1667, 0.1754], ["C", 0.5, 0.5, 0.1754], ["C", 0.6667, 0.8333, 0.1754], ["C", 0.5, 1.0, 0.1754], ["C", 0.6667, 0.3333, 0.1754], ["C", 0.8333, 0.6667, 0.1754], ["C", 0.8333, 0.1667, 0.1754], ["Si", 1.0, 0.5, 0.216], ["Si", 0.1667, 0.8333, 0.216], ["Si", 0.0, 0.0, 0.216], ["Si", 0.1667, 0.3333, 0.216], ["Si", 0.3333, 0.6667, 0.216], ["Si", 0.3333, 0.1667, 0.216], ["Si", 0.5, 0.5, 0.216], ["Si", 0.6667, 0.8333, 0.216], ["Si", 0.5, 1.0, 0.216], ["Si", 0.6667, 0.3333, 0.216], ["Si", 0.8333, 0.6667, 0.216], ["Si", 0.8333, 0.1667, 0.216], ["C", 0.1667, 0.6667, 0.2296], ["C", 0.3333, 0.0, 0.2296], ["C", 0.1667, 0.1667, 0.2296], ["C", 0.3333, 0.5, 0.2296], ["C", 0.5, 0.8333, 0.2296], ["C", 0.5, 0.3333, 0.2296], ["C", 0.6667, 0.6667, 0.2296], ["C", 0.8333, 0.0, 0.2296], ["C", 0.6667, 0.1667, 0.2296], ["C", 0.8333, 0.5, 0.2296], ["C", 0.0, 0.8333, 0.2296], ["C", 0.0, 0.3333, 0.2296], ["H", 0.1667, 0.6667, 0.2525], ["H", 0.3333, 0.0, 0.2525], ["H", 0.1667, 0.1667, 0.2525], ["H", 0.3333, 0.5, 0.2525], ["H", 0.5, 0.8333, 0.2525], ["H", 0.5, 0.3333, 0.2525], ["H", 0.6667, 0.6667, 0.2525], ["H", 0.8333, 0.0, 0.2525], ["H", 0.6667, 0.1667, 0.2525], ["H", 0.8333, 0.5, 0.2525], ["H", 0.0, 0.8333, 0.2525], ["H", 0.0, 0.3333, 0.2525], ["O", 0.1737, 0.9953, 0.671], ["O", 0.2558, 0.4822, 0.7547], ["Ta", 0.6758, 0.6849, 0.7795], ["Ta", 0.9764, 0.6987, 0.8161], ["O", 0.5552, 0.7214, 0.7498], ["Ta", 0.8475, 0.9552, 0.8793], ["O", 0.1648, 0.3132, 0.9666], ["O", 0.5103, 0.3657, 0.9149], ["O", 0.6, 0.6585, 0.9176], ["O", 0.1809, 0.5417, 0.8056], ["O", 0.0245, 0.7008, 0.6689], ["Ta", 0.7903, 0.1706, 0.7665], ["O", 0.9215, 0.4998, 0.8255], ["O", 0.2512, 0.2009, 0.7516], ["O", 0.078, 0.9193, 0.8163], ["O", 0.8169, 0.5327, 0.9166], ["O", 0.8104, 0.1644, 0.6229], ["O", 0.143, 0.5154, 0.6757], ["O", 0.6442, 0.8317, 0.6228], ["Ta", 0.5186, 0.8632, 0.7655], ["O", 0.6012, 0.0319, 0.7925], ["O", 0.0353, 0.3347, 0.9194], ["O", 0.619, 0.8162, 0.8007], ["O", 0.0475, 0.726, 0.8564], ["O", 0.8677, 0.1922, 0.9628], ["Ta", 0.6913, 0.1899, 0.6501], ["O", 0.0195, 0.5265, 0.6224], ["Ta", 0.4967, 0.6482, 0.8802], ["Ta", 0.9778, 0.7007, 0.8934], ["Ta", 0.687, 0.9963, 0.8287], ["O", 0.0937, 0.2427, 0.8146], ["O", 0.3498, 0.1548, 0.9666], ["O", 0.8522, 0.6971, 0.6247], ["Ta", 0.4366, 0.3212, 0.8758], ["O", 0.9912, 0.4945, 0.9654], ["O", 0.5403, 0.511, 0.8617], ["O", 0.3636, 0.6526, 0.9126], ["Ta", 0.98, 0.8472, 0.6517], ["Ta", 0.1817, 0.4821, 0.8898], ["O", 0.9608, 0.3733, 0.7768], ["O", 0.1575, 0.331, 0.624], ["O", 0.639, 0.815, 0.8623], ["Ta", 0.9831, 0.3699, 0.7029], ["O", 0.5373, 0.4857, 0.7745], ["Ta", 0.0114, 0.3815, 0.8192], ["Ta", 0.0318, 0.1653, 0.9401], ["O", 0.0448, 0.5552, 0.9049], ["O", 0.8783, 0.8586, 0.6819], ["Ta", 0.2627, 0.0206, 0.9357], ["O", 0.171, 0.8427, 0.623], ["Ta", 0.5903, 0.0931, 0.8868], ["O", 0.8013, 0.6571, 0.9648], ["O", 0.497, 0.4982, 0.625], ["O", 0.8776, 0.0674, 0.7645], ["Ta", 0.3677, 0.3939, 0.7485], ["Ta", 0.4961, 0.8011, 0.942], ["Ta", 0.3358, 0.0219, 0.6503], ["O", 0.6159, 0.0142, 0.741], ["Ta", 0.1439, 0.5745, 0.7652], ["O", 0.7391, 0.24, 0.9113], ["Ta", 0.6426, 0.5244, 0.9381], ["O", 0.5063, 0.4932, 0.967], ["O", 0.7689, 0.089, 0.8694], ["O", 0.0513, 0.6828, 0.7815], ["O", 0.8321, 0.2664, 0.7304], ["O", 0.2916, 0.1978, 0.8486], ["O", 0.6497, 0.8241, 0.9659], ["O", 0.4959, 0.0041, 0.6226], ["O", 0.2974, 0.3937, 0.8915], ["O", 0.5653, 0.9282, 0.9099], ["O", 0.1162, 0.8529, 0.9128], ["Sr", 0.6616, 0.6726, 0.7048], ["O", 0.1774, 0.1311, 0.9235], ["O", 0.6681, 0.3144, 0.6233], ["O", 0.8707, 0.0224, 0.9168], ["O", 0.4895, 0.6897, 0.6756], ["O", 0.5302, 0.9909, 0.8498], ["O", 0.5579, 0.2433, 0.8694], ["O", 0.4868, 0.9549, 0.9639], ["O", 0.641, 0.0034, 0.6684], ["O", 0.0554, 0.3854, 0.8599], ["O", 0.3272, 0.6141, 0.8613], ["O", 0.7913, 0.6748, 0.811], ["O", 0.8196, 0.192, 0.8143], ["Ta", 0.8879, 0.3972, 0.9314], ["Ta", 0.1488, 0.6518, 0.6505], ["O", 0.4427, 0.4339, 0.7124], ["O", 0.3326, 0.1511, 0.6226], ["O", 0.8123, 0.7484, 0.7522], ["O", 0.3183, 0.7701, 0.7626], ["Ta", 0.0953, 0.0896, 0.8329], ["Sr", 0.3203, 0.4077, 0.6614], ["Sr", 0.0267, 0.0328, 0.7262], ["O", 0.0017, 0.99, 0.6238], ["O", 0.1864, 0.8663, 0.9649], ["O", 0.6939, 0.3654, 0.9615], ["O", 0.8522, 0.7767, 0.8865], ["O", 0.0485, 0.0678, 0.8729], ["Ta", 0.5107, 0.8268, 0.6505], ["O", 0.5032, 0.1542, 0.6689], ["O", 0.9991, 0.0154, 0.967], ["O", 0.4121, 0.0567, 0.9106], ["O", 0.059, 0.5357, 0.7284], ["O", 0.8677, 0.9806, 0.8344], ["O", 0.0662, 0.2582, 0.7045], ["O", 0.3418, 0.6676, 0.9667], ["O", 0.3302, 0.8377, 0.6648], ["O", 0.3294, 0.6828, 0.6238], ["O", 0.8361, 0.3232, 0.674]]}, "structure_after_r2scan": {"lattice_angstrom": [[9.228, 5.328, 0.0], [-9.228, 5.328, 0.0], [0.0, 0.0, 46.619]], "sites_fractional": [["Si", 0.0011, 0.5022, 0.5871], ["Si", 0.1668, 0.8354, 0.5864], ["Si", 0.0019, 0.0017, 0.5879], ["Si", 0.1652, 0.334, 0.5898], ["Si", 0.3326, 0.6666, 0.5873], ["Si", 0.3331, 0.1676, 0.587], ["Si", 0.4989, 0.5, 0.5905], ["Si", 0.6641, 0.8327, 0.5874], ["Si", 0.4994, 0.0013, 0.5863], ["Si", 0.6653, 0.332, 0.588], ["Si", 0.8339, 0.6707, 0.5888], ["Si", 0.8316, 0.1674, 0.5875], ["C", 0.1673, 0.6688, 0.5739], ["C", 0.333, 0.0006, 0.5737], ["C", 0.1666, 0.1678, 0.5747], ["C", 0.3329, 0.5009, 0.575], ["C", 0.4986, 0.834, 0.574], ["C", 0.5003, 0.3342, 0.575], ["C", 0.6666, 0.6672, 0.5752], ["C", 0.8334, 0.0005, 0.5752], ["C", 0.6657, 0.1667, 0.5736], ["C", 0.8324, 0.5018, 0.5756], ["C", 0.0002, 0.8344, 0.5741], ["C", 0.9984, 0.334, 0.5747], ["Si", 0.1669, 0.6669, 0.5336], ["Si", 0.3332, 0.0, 0.5334], ["Si", 0.1667, 0.1671, 0.5342], ["Si", 0.3333, 0.5, 0.5346], ["Si", 0.4995, 0.833, 0.5336], ["Si", 0.5, 0.3337, 0.5343], ["Si", 0.6664, 0.6663, 0.5345], ["Si", 0.8336, 0.0, 0.5342], ["Si", 0.6664, 0.1667, 0.5335], ["Si", 0.8327, 0.5002, 0.5343], ["Si", 0.9998, 0.8334, 0.5338], ["Si", 0.9998, 0.3334, 0.5342], ["C", 0.1667, 0.5, 0.5204], ["C", 0.3333, 0.8333, 0.5204], ["C", 0.1667, 1.0, 0.5204], ["C", 0.3333, 0.3333, 0.5204], ["C", 0.5, 0.6667, 0.5204], ["C", 0.5, 0.1667, 0.5204], ["C", 0.6667, 0.5, 0.5204], ["C", 0.8333, 0.8333, 0.5204], ["C", 0.6667, 1.0, 0.5204], ["C", 0.8333, 0.3333, 0.5204], ["C", 0.0, 0.6667, 0.5204], ["C", 0.0, 0.1667, 0.5204], ["Si", 0.1667, 0.5, 0.4798], ["Si", 0.3333, 0.8333, 0.4798], ["Si", 0.1667, 1.0, 0.4798], ["Si", 0.3333, 0.3333, 0.4798], ["Si", 0.5, 0.6667, 0.4798], ["Si", 0.5, 0.1667, 0.4798], ["Si", 0.6667, 0.5, 0.4798], ["Si", 0.8333, 0.8333, 0.4798], ["Si", 0.6667, 1.0, 0.4798], ["Si", 0.8333, 0.3333, 0.4798], ["Si", 0.0, 0.6667, 0.4798], ["Si", 0.0, 0.1667, 0.4798], ["C", 0.1667, 0.6667, 0.4663], ["C", 0.3333, 0.0, 0.4663], ["C", 0.1667, 0.1667, 0.4663], ["C", 0.3333, 0.5, 0.4663], ["C", 0.5, 0.8333, 0.4663], ["C", 0.5, 0.3333, 0.4663], ["C", 0.6667, 0.6667, 0.4663], ["C", 0.8333, 0.0, 0.4663], ["C", 0.6667, 0.1667, 0.4663], ["C", 0.8333, 0.5, 0.4663], ["C", 0.0, 0.8333, 0.4663], ["C", 0.0, 0.3333, 0.4663], ["Si", 0.1667, 0.6667, 0.4258], ["Si", 0.3333, 0.0, 0.4258], ["Si", 0.1667, 0.1667, 0.4258], ["Si", 0.3333, 0.5, 0.4258], ["Si", 0.5, 0.8333, 0.4258], ["Si", 0.5, 0.3333, 0.4258], ["Si", 0.6667, 0.6667, 0.4258], ["Si", 0.8333, 0.0, 0.4258], ["Si", 0.6667, 0.1667, 0.4258], ["Si", 0.8333, 0.5, 0.4258], ["Si", 0.0, 0.8333, 0.4258], ["Si", 0.0, 0.3333, 0.4258], ["C", 1.0, 0.5, 0.4124], ["C", 0.1667, 0.8333, 0.4124], ["C", 0.0, 0.0, 0.4124], ["C", 0.1667, 0.3333, 0.4124], ["C", 0.3333, 0.6667, 0.4124], ["C", 0.3333, 0.1667, 0.4124], ["C", 0.5, 0.5, 0.4124], ["C", 0.6667, 0.8333, 0.4124], ["C", 0.5, 1.0, 0.4124], ["C", 0.6667, 0.3333, 0.4124], ["C", 0.8333, 0.6667, 0.4124], ["C", 0.8333, 0.1667, 0.4124], ["Si", 1.0, 0.5, 0.3718], ["Si", 0.1667, 0.8333, 0.3718], ["Si", 0.0, 0.0, 0.3718], ["Si", 0.1667, 0.3333, 0.3718], ["Si", 0.3333, 0.6667, 0.3718], ["Si", 0.3333, 0.1667, 0.3718], ["Si", 0.5, 0.5, 0.3718], ["Si", 0.6667, 0.8333, 0.3718], ["Si", 0.5, 1.0, 0.3718], ["Si", 0.6667, 0.3333, 0.3718], ["Si", 0.8333, 0.6667, 0.3718], ["Si", 0.8333, 0.1667, 0.3718], ["C", 0.1667, 0.6667, 0.3583], ["C", 0.3333, 0.0, 0.3583], ["C", 0.1667, 0.1667, 0.3583], ["C", 0.3333, 0.5, 0.3583], ["C", 0.5, 0.8333, 0.3583], ["C", 0.5, 0.3333, 0.3583], ["C", 0.6667, 0.6667, 0.3583], ["C", 0.8333, 0.0, 0.3583], ["C", 0.6667, 0.1667, 0.3583], ["C", 0.8333, 0.5, 0.3583], ["C", 0.0, 0.8333, 0.3583], ["C", 0.0, 0.3333, 0.3583], ["H", 0.1667, 0.6667, 0.3353], ["H", 0.3333, 0.0, 0.3353], ["H", 0.1667, 0.1667, 0.3353], ["H", 0.3333, 0.5, 0.3353], ["H", 0.5, 0.8333, 0.3353], ["H", 0.5, 0.3333, 0.3353], ["H", 0.6667, 0.6667, 0.3353], ["H", 0.8333, 0.0, 0.3353], ["H", 0.6667, 0.1667, 0.3353], ["H", 0.8333, 0.5, 0.3353], ["H", 0.0, 0.8333, 0.3353], ["H", 0.0, 0.3333, 0.3353], ["Si", 0.9998, 0.499, 0.0004], ["Si", 0.1691, 0.8375, 0.9996], ["Si", 0.9989, 0.9979, 0.0021], ["Si", 0.168, 0.3287, 0.0007], ["Si", 0.3308, 0.6644, 0.0012], ["Si", 0.3378, 0.1646, 0.0011], ["Si", 0.5004, 0.498, 0.001], ["Si", 0.6642, 0.8305, 0.0008], ["Si", 0.4965, 0.9929, 0.9988], ["Si", 0.6697, 0.3358, 0.9981], ["Si", 0.8307, 0.6648, 0.9995], ["Si", 0.8393, 0.1709, 0.9974], ["C", 0.1654, 0.6675, 0.0129], ["C", 0.336, 0.9983, 0.0141], ["C", 0.1691, 0.1636, 0.0143], ["C", 0.333, 0.4978, 0.0132], ["C", 0.4991, 0.8312, 0.0141], ["C", 0.5029, 0.3327, 0.0135], ["C", 0.6663, 0.6663, 0.0139], ["C", 0.8313, 0.0006, 0.0128], ["C", 0.6672, 0.1651, 0.0101], ["C", 0.8338, 0.4997, 0.0133], ["C", 0.9988, 0.8306, 0.013], ["C", 0.0021, 0.3332, 0.0134], ["Si", 0.166, 0.667, 0.0538], ["Si", 0.334, 0.9995, 0.0542], ["Si", 0.1674, 0.1661, 0.0544], ["Si", 0.3331, 0.4995, 0.054], ["Si", 0.4998, 0.8333, 0.0543], ["Si", 0.501, 0.3331, 0.054], ["Si", 0.6666, 0.6667, 0.0542], ["Si", 0.8323, 0.0005, 0.0538], ["Si", 0.6667, 0.1664, 0.0528], ["Si", 0.8331, 0.4999, 0.0537], ["Si", 0.9997, 0.8322, 0.0539], ["Si", 1.0, 0.333, 0.0538], ["C", 0.1667, 0.5, 0.0674], ["C", 0.3333, 0.8333, 0.0674], ["C", 0.1667, 1.0, 0.0674], ["C", 0.3333, 0.3333, 0.0674], ["C", 0.5, 0.6667, 0.0674], ["C", 0.5, 0.1667, 0.0674], ["C", 0.6667, 0.5, 0.0674], ["C", 0.8333, 0.8333, 0.0674], ["C", 0.6667, 1.0, 0.0674], ["C", 0.8333, 0.3333, 0.0674], ["C", 0.0, 0.6667, 0.0674], ["C", 0.0, 0.1667, 0.0674], ["Si", 0.1667, 0.5, 0.108], ["Si", 0.3333, 0.8333, 0.108], ["Si", 0.1667, 1.0, 0.108], ["Si", 0.3333, 0.3333, 0.108], ["Si", 0.5, 0.6667, 0.108], ["Si", 0.5, 0.1667, 0.108], ["Si", 0.6667, 0.5, 0.108], ["Si", 0.8333, 0.8333, 0.108], ["Si", 0.6667, 1.0, 0.108], ["Si", 0.8333, 0.3333, 0.108], ["Si", 0.0, 0.6667, 0.108], ["Si", 0.0, 0.1667, 0.108], ["C", 0.1667, 0.6667, 0.1215], ["C", 0.3333, 0.0, 0.1215], ["C", 0.1667, 0.1667, 0.1215], ["C", 0.3333, 0.5, 0.1215], ["C", 0.5, 0.8333, 0.1215], ["C", 0.5, 0.3333, 0.1215], ["C", 0.6667, 0.6667, 0.1215], ["C", 0.8333, 0.0, 0.1215], ["C", 0.6667, 0.1667, 0.1215], ["C", 0.8333, 0.5, 0.1215], ["C", 0.0, 0.8333, 0.1215], ["C", 0.0, 0.3333, 0.1215], ["Si", 0.1667, 0.6667, 0.162], ["Si", 0.3333, 0.0, 0.162], ["Si", 0.1667, 0.1667, 0.162], ["Si", 0.3333, 0.5, 0.162], ["Si", 0.5, 0.8333, 0.162], ["Si", 0.5, 0.3333, 0.162], ["Si", 0.6667, 0.6667, 0.162], ["Si", 0.8333, 0.0, 0.162], ["Si", 0.6667, 0.1667, 0.162], ["Si", 0.8333, 0.5, 0.162], ["Si", 0.0, 0.8333, 0.162], ["Si", 0.0, 0.3333, 0.162], ["C", 1.0, 0.5, 0.1754], ["C", 0.1667, 0.8333, 0.1754], ["C", 0.0, 0.0, 0.1754], ["C", 0.1667, 0.3333, 0.1754], ["C", 0.3333, 0.6667, 0.1754], ["C", 0.3333, 0.1667, 0.1754], ["C", 0.5, 0.5, 0.1754], ["C", 0.6667, 0.8333, 0.1754], ["C", 0.5, 1.0, 0.1754], ["C", 0.6667, 0.3333, 0.1754], ["C", 0.8333, 0.6667, 0.1754], ["C", 0.8333, 0.1667, 0.1754], ["Si", 1.0, 0.5, 0.216], ["Si", 0.1667, 0.8333, 0.216], ["Si", 0.0, 0.0, 0.216], ["Si", 0.1667, 0.3333, 0.216], ["Si", 0.3333, 0.6667, 0.216], ["Si", 0.3333, 0.1667, 0.216], ["Si", 0.5, 0.5, 0.216], ["Si", 0.6667, 0.8333, 0.216], ["Si", 0.5, 1.0, 0.216], ["Si", 0.6667, 0.3333, 0.216], ["Si", 0.8333, 0.6667, 0.216], ["Si", 0.8333, 0.1667, 0.216], ["C", 0.1667, 0.6667, 0.2296], ["C", 0.3333, 0.0, 0.2296], ["C", 0.1667, 0.1667, 0.2296], ["C", 0.3333, 0.5, 0.2296], ["C", 0.5, 0.8333, 0.2296], ["C", 0.5, 0.3333, 0.2296], ["C", 0.6667, 0.6667, 0.2296], ["C", 0.8333, 0.0, 0.2296], ["C", 0.6667, 0.1667, 0.2296], ["C", 0.8333, 0.5, 0.2296], ["C", 0.0, 0.8333, 0.2296], ["C", 0.0, 0.3333, 0.2296], ["H", 0.1667, 0.6667, 0.2525], ["H", 0.3333, 0.0, 0.2525], ["H", 0.1667, 0.1667, 0.2525], ["H", 0.3333, 0.5, 0.2525], ["H", 0.5, 0.8333, 0.2525], ["H", 0.5, 0.3333, 0.2525], ["H", 0.6667, 0.6667, 0.2525], ["H", 0.8333, 0.0, 0.2525], ["H", 0.6667, 0.1667, 0.2525], ["H", 0.8333, 0.5, 0.2525], ["H", 0.0, 0.8333, 0.2525], ["H", 0.0, 0.3333, 0.2525], ["O", 0.1746, 0.9937, 0.6708], ["O", 0.2656, 0.4602, 0.7531], ["Ta", 0.6897, 0.6591, 0.7785], ["Ta", 0.9896, 0.676, 0.817], ["O", 0.5619, 0.6908, 0.7498], ["Ta", 0.8545, 0.9383, 0.8801], ["O", 0.1638, 0.3042, 0.9661], ["O", 0.5226, 0.3495, 0.9149], ["O", 0.621, 0.6353, 0.9145], ["O", 0.1984, 0.5163, 0.8053], ["O", 0.0245, 0.6978, 0.6684], ["Ta", 0.8096, 0.1511, 0.7653], ["O", 0.9362, 0.4752, 0.8247], ["O", 0.2739, 0.1881, 0.747], ["O", 0.0873, 0.8961, 0.8175], ["O", 0.8331, 0.5219, 0.9175], ["O", 0.811, 0.1633, 0.6226], ["O", 0.1438, 0.5126, 0.6754], ["O", 0.6431, 0.8304, 0.6224], ["Ta", 0.5332, 0.84, 0.7648], ["O", 0.6189, 0.0124, 0.7909], ["O", 0.0406, 0.3173, 0.9184], ["O", 0.6365, 0.797, 0.7995], ["O", 0.0546, 0.6981, 0.8574], ["O", 0.868, 0.1917, 0.9618], ["Ta", 0.6935, 0.1899, 0.6497], ["O", 0.021, 0.5255, 0.6221], ["Ta", 0.5093, 0.6262, 0.8809], ["Ta", 0.9937, 0.6882, 0.8948], ["Ta", 0.6982, 0.977, 0.828], ["O", 0.1071, 0.2174, 0.8143], ["O", 0.3539, 0.1545, 0.9663], ["O", 0.8522, 0.6941, 0.6241], ["Ta", 0.448, 0.2988, 0.8768], ["O", 0.9918, 0.4889, 0.9651], ["O", 0.5405, 0.4853, 0.8605], ["O", 0.3844, 0.6434, 0.9137], ["Ta", 0.9818, 0.844, 0.6502], ["Ta", 0.1962, 0.4718, 0.8892], ["O", 0.9783, 0.3528, 0.7764], ["O", 0.158, 0.3303, 0.6235], ["O", 0.6472, 0.7969, 0.8628], ["Ta", 0.9879, 0.3612, 0.7021], ["O", 0.5549, 0.46, 0.7722], ["Ta", 0.0278, 0.3596, 0.819], ["Ta", 0.0351, 0.1511, 0.9403], ["O", 0.061, 0.5413, 0.9053], ["O", 0.8795, 0.8558, 0.6804], ["Ta", 0.2777, 0.0164, 0.9358], ["O", 0.1713, 0.8413, 0.6229], ["Ta", 0.6036, 0.0872, 0.8851], ["O", 0.8073, 0.6531, 0.9647], ["O", 0.4979, 0.4975, 0.6244], ["O", 0.9067, 0.0596, 0.7609], ["Ta", 0.3863, 0.381, 0.7462], ["Ta", 0.4896, 0.8015, 0.9425], ["Ta", 0.3388, 0.0221, 0.6501], ["O", 0.6373, 0.9837, 0.7394], ["Ta", 0.1591, 0.5543, 0.7649], ["O", 0.7482, 0.2328, 0.91], ["Ta", 0.6528, 0.5066, 0.9397], ["O", 0.5103, 0.4925, 0.966], ["O", 0.7774, 0.0739, 0.8688], ["O", 0.0716, 0.6646, 0.783], ["O", 0.8387, 0.252, 0.7301], ["O", 0.2986, 0.1719, 0.8504], ["O", 0.6442, 0.8215, 0.9649], ["O", 0.4962, 0.0033, 0.6225], ["O", 0.3118, 0.3842, 0.8923], ["O", 0.5607, 0.9244, 0.9096], ["O", 0.1435, 0.8437, 0.9116], ["Sr", 0.6706, 0.663, 0.7029], ["O", 0.1783, 0.1136, 0.9237], ["O", 0.6695, 0.314, 0.6231], ["O", 0.8716, 0.0095, 0.9172], ["O", 0.4963, 0.6896, 0.6755], ["O", 0.5432, 0.9793, 0.8479], ["O", 0.5796, 0.2389, 0.8662], ["O", 0.4775, 0.9592, 0.9631], ["O", 0.6438, 0.0035, 0.6679], ["O", 0.0709, 0.3667, 0.8598], ["O", 0.3371, 0.6046, 0.8623], ["O", 0.8046, 0.6474, 0.81], ["O", 0.8356, 0.1693, 0.813], ["Ta", 0.9033, 0.3818, 0.9313], ["Ta", 0.1501, 0.6501, 0.6501], ["O", 0.4548, 0.4258, 0.7098], ["O", 0.3333, 0.1485, 0.6223], ["O", 0.8221, 0.7235, 0.7508], ["O", 0.3324, 0.7482, 0.7609], ["Ta", 0.105, 0.0667, 0.8342], ["Sr", 0.3217, 0.4104, 0.6604], ["Sr", 0.0523, 0.0274, 0.7204], ["O", 0.0028, 0.988, 0.6232], ["O", 0.1828, 0.8639, 0.9649], ["O", 0.6845, 0.3569, 0.9626], ["O", 0.8722, 0.7675, 0.8867], ["O", 0.0538, 0.0553, 0.8738], ["Ta", 0.5129, 0.8262, 0.6506], ["O", 0.5054, 0.1548, 0.6688], ["O", 0.9927, 0.0041, 0.9673], ["O", 0.4208, 0.0649, 0.9072], ["O", 0.0678, 0.522, 0.729], ["O", 0.8769, 0.9597, 0.835], ["O", 0.0729, 0.252, 0.7012], ["O", 0.3326, 0.669, 0.9662], ["O", 0.3321, 0.8368, 0.6646], ["O", 0.3305, 0.683, 0.6235], ["O", 0.8396, 0.3217, 0.6742]]}, "definitions": "The barrier for holes is the channel's valence edge less the insulator's, and that for electrons is the insulator's conduction edge less the channel's. By our own rule, the glass's valence edge passes over one filled level for every 20 anions, which in oxides usually puts it 0.2 to 0.7 eV under the highest, and with nitrogen can put it further. Its conduction edge passes over up to as many empty levels that are spread over fewer than ten atoms.", "run_times": ["r²SCAN and HSE06 on the channel's crystal (8 atoms): 8 s on 16 vCPUs (Intel Xeon).", "melt, quench and vibrations of the glass with PET-MAD, 6 runs (97 atoms): 2,061 to 2,220 s each on 4 vCPUs (AMD EPYC).", "r²SCAN relaxation of the glass in the DFT code, 6 runs (97 atoms): 237 to 556 s each on 16 vCPUs (AMD EPYC, Intel Xeon).", "levels of the glass in the DFT code, once with HSE06 and twice with dielectric-dependent PBE0, 6 runs (97 atoms): 220 to 418 s each on 16 vCPUs (AMD EPYC, Intel Xeon).", "melt and quench of the insulator on the channel with PET-MAD, 10 runs (277 atoms): 1,238 to 3,341 s each on 16 vCPUs (AMD EPYC).", "r²SCAN relaxation of the stack in the DFT code, 10 runs (373 atoms): 263 to 533 s each on 16 vCPUs (AMD EPYC, Intel Xeon)."]}